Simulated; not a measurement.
{"formula": "C3H5N9O4", "space_group": "P2_1/m", "property": "band gap", "method": {"name": "HSE06, without phonons or spin–orbit coupling, but for the values that name the coupling", "program": "dft", "known_error": ""}, "notes": ["HSE06's band edges were sought on its k-mesh, at points where the ground state's bands lie at or near their edges, and where its own levels pointed to a narrower gap. So a place that symmetry doesn't fix is usually taken from those bands, and is only rough.", "Coordinates of k are in the reciprocal axes of the conventional cell."], "structure": {"cell": {"a": 7.206, "b": 5.819, "c": 9.674, "beta": 108.26}, "sites": [["C", "2e", 0.1518, 0.25, 0.2389], ["C", "2e", 0.1755, 0.25, 0.4708], ["C", "2e", 0.7651, 0.25, 0.1557], ["H", "2e", 0.4906, 0.25, 0.5282], ["H", "2e", 0.4889, 0.25, 0.1592], ["H", "2e", 0.5181, 0.25, -0.0171], ["H", "2e", 0.7739, 0.25, 0.7215], ["H", "2e", 0.8508, 0.25, 0.5884], ["O", "2e", 0.1636, 0.25, 0.8187], ["O", "2e", 0.412, 0.25, 0.7361], ["O", "2e", 0.7315, 0.25, 0.6163], ["O", "2e", 0.7808, 0.25, 0.922], ["N", "2e", 0.0463, 0.25, 0.3338], ["N", "2e", 0.0665, 0.25, 0.0937], ["N", "2e", 0.1045, 0.25, 0.5829], ["N", "2e", 0.2335, 0.25, 0.716], ["N", "2e", 0.3406, 0.25, 0.3082], ["N", "2e", 0.3522, 0.25, 0.4505], ["N", "2e", 0.5746, 0.25, 0.0932], ["N", "2e", 0.8492, 0.25, 0.2964], ["N", "2e", 0.8783, 0.25, 0.0523]], "relaxed_in": "r²SCAN+rVV10", "starting_structure": "a measured one from the Crystallography Open Database"}, "values": {"band_gap_eV": 2.58, "gap_type": "indirect, but nearly direct", "valence_top_at": "zone-boundary point k = (0.5, 0, −0.5)", "conduction_bottom_at": "near k = (0.13, 0, −0.34)", "least_direct_gap_eV": 2.6, "least_direct_gap_at": "zone-boundary point k = (0.5, 0, −0.5)", "band_gap_with_spin_orbit_eV": 2.58}, "ground_state": {"method": "r²SCAN+rVV10", "program": "dft", "energy_above_hull_meV_per_atom": 487, "band_gap_eV": 1.78, "magnetic_order": "none"}, "notes_on_the_results": {"notes": ["Spin–orbit coupling doesn't change the gap in r²SCAN on this structure, and so is taken not to change HSE06's.", "The remaining notes are on the crystal's structure and ground state.", "Its volume ends 7% smaller than in the measured structure from which it began. The calculation leaves out thermal and zero-point expansion."]}, "run_times": {"this_property": ["HSE06 single point with band energies (42 atoms, 24 k-points, bands at 5 k-points): 32 s on 16 vCPUs (AMD EPYC).", "r²SCAN single point (42 atoms, 24 k-points): 17 s on 4 vCPUs (Intel Xeon).", "r²SCAN single point (42 atoms, 96 k-points): 9 s on 16 vCPUs (AMD EPYC).", "r²SCAN single point with band energies, 2 runs (42 atoms, 24 k-points): 7 s (bands at 15 k-points) and 12 s (bands at 71 k-points) on 16 vCPUs (AMD EPYC).", "r²SCAN+SOC single point with band energies (42 atoms, 24 k-points, with a search for the band edges over many further k-points): 17 s on 16 vCPUs (Intel Xeon).", "Together these used 22 vCPU-minutes.", "Of these, the runs added for a study of the band edges with spin–orbit coupling (methods run: r²SCAN, r²SCAN+SOC) used 13 vCPU-minutes.", "A calculation may also rest on runs that weren't added for it."]}}